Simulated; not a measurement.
{"formula": "La4IrPdTe2", "space_group": "P2/m", "property": "electric field gradients and quadrupole couplings", "method": {"name": "r²SCAN+rVV10", "program": "our DFT code", "known_error": "In our tests on 74 crystals, none a known magnet or with a U, 83 quadrupole couplings lay typically 10% from the measured ones, but small ones can be far off, and in four salts with nearly degenerate d orbitals Fe's Mössbauer splittings were mostly 1.6 to 3 times too large."}, "notes": ["The gradients are for atoms at rest. Vzz is the tensor's principal value of largest size. A coupling is the size of eQVzz/h, for the isotope's tabulated quadrupole moment Q (Stone, IAEA, INDC(NDS)-0833, 2021). A site's number counts its element's sites in the structure's order. The gradients are calculated with harder PAW data than usual, which can change the gradients at elements other than Ir by about a tenth.", "Spin–orbit coupling is left out, which can move the gradients at and beside Ir and Te. In our tests it moved some heavy elements' by next to nothing, and Bi's in Bi₂Se₃ by over half.", "The gradient at Pd is what is left of large parts that cancel. In our repeats of gradients over 0.3 × 10²¹ V/m² that passed our other checks, our DFT code's and VASP's sizes differed by over a quarter at 3 of 36 sites of Pd and 12 of 55 of Pt.", "The gradient at Ir is less sure than the known error says. In our repeats of gradients over 0.3 × 10²¹ V/m² that passed our other checks, our DFT code's and VASP's sizes differed by over a quarter at 17 of 48 sites of Ni and 12 of 44 of Ir, against 4% of all others.", "The gradients are those of the magnetic state, whose order, uneven filling of the orbitals or slight distortion can give a site a gradient or an asymmetry that the structure's symmetry forbids. Where it makes a site's atoms differ, the largest is given. An NQR line leaves out the hyperfine field of that order, which would split it."], "caution": "Some of these results are doubtful; see the notes after them.", "values": {"sites": {"La1": {"Vzz_1e21_V_per_m2": -4.79, "asymmetry": 0.06, "isotope": "139La", "quadrupole_coupling_size_MHz": 23.8, "highest_NQR_line_MHz": 5.11}, "La2": {"Vzz_1e21_V_per_m2": -5.35, "asymmetry": 0.11, "isotope": "139La", "quadrupole_coupling_size_MHz": 26.7, "highest_NQR_line_MHz": 5.71}, "Pd": {"Vzz_1e21_V_per_m2": -1.82, "asymmetry": 0.45, "isotope": "105Pd", "quadrupole_coupling_size_MHz": 29.0, "highest_NQR_line_MHz": 8.38}, "Te1": {"Vzz_1e21_V_per_m2": 5.36, "asymmetry": 0.52}, "Te2": {"Vzz_1e21_V_per_m2": 5.77, "asymmetry": 0.48}}}, "structure": {"cell": {"a": 7.432, "b": 4.285, "c": 8.029, "beta": 107.47}, "sites": [["La", "2m", 0.2496, 0, 0.786], ["La", "2n", 0.2296, 0.5, 0.2121], ["Ir", "1a", 0, 0, 0], ["Pd", "1e", 0.5, 0.5, 0], ["Te", "1f", 0, 0.5, 0.5], ["Te", "1g", 0.5, 0, 0.5]], "relaxed_in": "r²SCAN+rVV10", "starting_structure": "a calculated one from the Alexandria database"}, "ground_state": {"method": "r²SCAN+rVV10", "program": "our DFT code", "energy_above_hull_meV_per_atom": 56, "magnetic_order": "ferromagnetic", "kind_of_order_is_decided_in_this_method": false}, "notes_on_the_results": {"notes": ["By Löwdin's projections, Ir's d orbitals hold 8.16 electrons, and dxy + dx²−y² − (dxz + dyz)/2 − dz² is +0.05, with z along the axis of Vzz. These counts move charge from anions to cations, so they compare only between sites with like neighbours, and to about 0.03 electron. A positive imbalance makes Vzz more positive, but uneven p orbitals, which aren't counted, often outweigh it.", "At La1, La2, Pd, Te1 and Te2, a coarser mesh of k-points may change the gradient by up to a quarter, or by 0.04 × 10²¹ V/m² where it is small.", "The remaining notes are on the crystal's structure and ground state.", "DFT often gives a metal weak moments that the real one lacks, so this one's may not be real."]}, "run_times": {"this_property": ["Our DFT code, r²SCAN+rVV10 single point with electric field gradients, 2 runs (8 atoms, spin-polarised, 800 eV cutoff): 6.5 min (792 k-points) and 15 min (1,680 k-points) on 16 vCPUs (AMD EPYC).", "Our DFT code, r²SCAN+rVV10 single point (8 atoms, 384 k-points, spin-polarised): 75 s on 16 vCPUs (AMD EPYC).", "Together these used 5.9 vCPU-hours."]}}